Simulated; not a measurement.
{"series": "the step X–H + H in a bond of the channel → bare X + H₂, in a cell of charge −1 (X is the site's own atom), at the dangling bonds in a stack of SiO₂ on relaxed Si₀.₂₅Ge₀.₇₅(001)", "what_changes": "the site", "about": "These values are gathered from the members' own records, and the series may have further members that aren't given here. A pair of members is compared in the methods that have both. The methods disagree on it if two put it in opposite orders, each by more than any stated margin, and it's otherwise too close to tell if one is within that margin. Signs are counted likewise. A percentage is null where the mean size is within the margin. Agreement between methods doesn't show that they're right.", "quantities": [{"quantity": "the barrier from the start, in eV", "methods_and_checks": ["Plane-wave PAW DFT, with waves that fade out about a cutoff of 510 eV and end at 561, the one k-point (¼, ¼, ¼) and 0.01 eV of Gaussian smearing. A learned potential proposed each route, and r²SCAN and HSE06 each relaxed its ends and its elastic band, unless a member's note says otherwise. The other hybrids are single points on HSE06's path, and the other functionals on r²SCAN's. Each member has its own lowest route, so the partner atoms can differ, as well as what the series changes. A route has a start and an end. Each is this route's own local minimum, with the reactants or the products side by side, and their lowest form can lie well under it. A site alone was relaxed once from the clean stack's structure, with no search for lower forms. Against 10 measured activation energies of H₂'s reaction with dangling bonds and of the H's loss, with zero-point terms, HSE06 was 0.35 eV off on average (16% of their size). That missed our marks, but beat predicting no change between like cases. The others' mean misses were: HISS 0.36 eV (17%), r²SCAN 0.39 eV (18%). At the Si and Ge of a channel, its barriers counted from H₂ in the gas were on average 0.33 eV too low (21%), and its energies to free an H atom 0.48 eV too high (18%). Some of the measured barriers count from H₂ dissolved in the oxide, which could move that first error by 0.1 eV (6%) either way. Those are all in Si, SiGe, SiC or SiO₂, and no other material's, passivant's or step's energy was checked. For SiO₂ on relaxed Si₀.₂₅Ge₀.₇₅(001), the HSE06 barrier for electrons from Si₀.₂₅Ge₀.₇₅ into amorphous SiO₂, as a mean over its interfaces, is 0.81 eV (26%) under one laboratory's measurement. On SiO₂ on relaxed Si₀.₂₅Ge₀.₇₅(001): The alloy's order has two planes of pure Ge and two of half Ge in turn, which a trend with depth will follow."], "members": [{"member": "a dangling bond on Ge, backed by two Ge and one Si, at H109, 0.5 Å into the Si₀.₂₅Ge₀.₇₅ from interface 2, relaxed Si₀.₂₅Ge₀.₇₅(001) under SiO₂", "note": "In HSE06 and r²SCAN H214 starts on Si15 alone, and not midway in a bond. In r²SCAN another route's end, with the products placed otherwise, lies 0.53 eV under this one's, so the barrier from there is that much higher.", "HSE06": 1.13, "HISS": 1.31, "r²SCAN": 1.02}, {"member": "a dangling bond on Ge, backed by two Si and one Ge, at H106, 0.9 Å into the Si₀.₂₅Ge₀.₇₅ from interface 1, relaxed Si₀.₂₅Ge₀.₇₅(001) under SiO₂", "note": "In HSE06 and r²SCAN H214 starts on Si97 alone, and not midway in a bond.", "HSE06": 0.45, "HISS": 0.58, "r²SCAN": 0.4}], "agreement": {"margin": 0.05, "all methods": {"on_each_member's_sign": {"agree": 2, "disagree": 0}, "on_each_pair's_order": {"agree": 1, "disagree": 0}}, "HISS against HSE06": {"on_each_member's_sign": {"agree": 2, "disagree": 0}, "on_each_pair's_order": {"agree": 1, "disagree": 0}, "mean_difference": 0.155, "mean_absolute_difference_as_percent_of_the_mean_size": 19.6, "mean_absolute_difference_in_changes_between_members_as_percent_of_their_mean_size": 7.4}, "r²SCAN against HSE06": {"on_each_member's_sign": {"agree": 2, "disagree": 0}, "on_each_pair's_order": {"agree": 1, "disagree": 0}, "mean_difference": -0.08, "mean_absolute_difference_as_percent_of_the_mean_size": 10.1, "mean_absolute_difference_in_changes_between_members_as_percent_of_their_mean_size": 8.8}}}, {"quantity": "the reverse barrier, in eV", "methods_and_checks": ["Plane-wave PAW DFT, with waves that fade out about a cutoff of 510 eV and end at 561, the one k-point (¼, ¼, ¼) and 0.01 eV of Gaussian smearing. A learned potential proposed each route, and r²SCAN and HSE06 each relaxed its ends and its elastic band, unless a member's note says otherwise. The other hybrids are single points on HSE06's path, and the other functionals on r²SCAN's. Each member has its own lowest route, so the partner atoms can differ, as well as what the series changes. A route has a start and an end. Each is this route's own local minimum, with the reactants or the products side by side, and their lowest form can lie well under it. A site alone was relaxed once from the clean stack's structure, with no search for lower forms. Against 10 measured activation energies of H₂'s reaction with dangling bonds and of the H's loss, with zero-point terms, HSE06 was 0.35 eV off on average (16% of their size). That missed our marks, but beat predicting no change between like cases. The others' mean misses were: HISS 0.36 eV (17%), r²SCAN 0.39 eV (18%). At the Si and Ge of a channel, its barriers counted from H₂ in the gas were on average 0.33 eV too low (21%), and its energies to free an H atom 0.48 eV too high (18%). Some of the measured barriers count from H₂ dissolved in the oxide, which could move that first error by 0.1 eV (6%) either way. Those are all in Si, SiGe, SiC or SiO₂, and no other material's, passivant's or step's energy was checked. For SiO₂ on relaxed Si₀.₂₅Ge₀.₇₅(001), the HSE06 barrier for electrons from Si₀.₂₅Ge₀.₇₅ into amorphous SiO₂, as a mean over its interfaces, is 0.81 eV (26%) under one laboratory's measurement. On SiO₂ on relaxed Si₀.₂₅Ge₀.₇₅(001): The alloy's order has two planes of pure Ge and two of half Ge in turn, which a trend with depth will follow."], "members": [{"member": "a dangling bond on Ge, backed by two Ge and one Si, at H109, 0.5 Å into the Si₀.₂₅Ge₀.₇₅ from interface 2, relaxed Si₀.₂₅Ge₀.₇₅(001) under SiO₂", "note": "In HSE06 and r²SCAN H214 starts on Si15 alone, and not midway in a bond. In r²SCAN another route's end, with the products placed otherwise, lies 0.53 eV under this one's, so the barrier from there is that much higher.", "HSE06": 0.38, "HISS": 0.45, "r²SCAN": 0.28}, {"member": "a dangling bond on Ge, backed by two Si and one Ge, at H106, 0.9 Å into the Si₀.₂₅Ge₀.₇₅ from interface 1, relaxed Si₀.₂₅Ge₀.₇₅(001) under SiO₂", "note": "In HSE06 and r²SCAN H214 starts on Si97 alone, and not midway in a bond.", "HSE06": 0.86, "HISS": 0.92, "r²SCAN": 0.81}], "agreement": {"margin": 0.05, "all methods": {"on_each_member's_sign": {"agree": 2, "disagree": 0}, "on_each_pair's_order": {"agree": 1, "disagree": 0}}, "HISS against HSE06": {"on_each_member's_sign": {"agree": 2, "disagree": 0}, "on_each_pair's_order": {"agree": 1, "disagree": 0}, "mean_difference": 0.065, "mean_absolute_difference_as_percent_of_the_mean_size": 10.5, "mean_absolute_difference_in_changes_between_members_as_percent_of_their_mean_size": 2.1}, "r²SCAN against HSE06": {"on_each_member's_sign": {"agree": 2, "disagree": 0}, "on_each_pair's_order": {"agree": 1, "disagree": 0}, "mean_difference": -0.075, "mean_absolute_difference_as_percent_of_the_mean_size": 12.1, "mean_absolute_difference_in_changes_between_members_as_percent_of_their_mean_size": 10.4}}}, {"quantity": "the reaction energy, in eV", "methods_and_checks": ["Plane-wave PAW DFT, with waves that fade out about a cutoff of 510 eV and end at 561, the one k-point (¼, ¼, ¼) and 0.01 eV of Gaussian smearing. A learned potential proposed each route, and r²SCAN and HSE06 each relaxed its ends and its elastic band, unless a member's note says otherwise. The other hybrids are single points on HSE06's path, and the other functionals on r²SCAN's. Each member has its own lowest route, so the partner atoms can differ, as well as what the series changes. A route has a start and an end. Each is this route's own local minimum, with the reactants or the products side by side, and their lowest form can lie well under it. A site alone was relaxed once from the clean stack's structure, with no search for lower forms. Against 10 measured activation energies of H₂'s reaction with dangling bonds and of the H's loss, with zero-point terms, HSE06 was 0.35 eV off on average (16% of their size). That missed our marks, but beat predicting no change between like cases. The others' mean misses were: HISS 0.36 eV (17%), r²SCAN 0.39 eV (18%). At the Si and Ge of a channel, its barriers counted from H₂ in the gas were on average 0.33 eV too low (21%), and its energies to free an H atom 0.48 eV too high (18%). Some of the measured barriers count from H₂ dissolved in the oxide, which could move that first error by 0.1 eV (6%) either way. Those are all in Si, SiGe, SiC or SiO₂, and no other material's, passivant's or step's energy was checked. For SiO₂ on relaxed Si₀.₂₅Ge₀.₇₅(001), the HSE06 barrier for electrons from Si₀.₂₅Ge₀.₇₅ into amorphous SiO₂, as a mean over its interfaces, is 0.81 eV (26%) under one laboratory's measurement. On SiO₂ on relaxed Si₀.₂₅Ge₀.₇₅(001): The alloy's order has two planes of pure Ge and two of half Ge in turn, which a trend with depth will follow."], "members": [{"member": "a dangling bond on Ge, backed by two Ge and one Si, at H109, 0.5 Å into the Si₀.₂₅Ge₀.₇₅ from interface 2, relaxed Si₀.₂₅Ge₀.₇₅(001) under SiO₂", "note": "In HSE06 and r²SCAN H214 starts on Si15 alone, and not midway in a bond. In r²SCAN another route's end, with the products placed otherwise, lies 0.53 eV under this one's, so the barrier from there is that much higher.", "HSE06": 0.75, "HISS": 0.86, "r²SCAN": 0.74}, {"member": "a dangling bond on Ge, backed by two Si and one Ge, at H106, 0.9 Å into the Si₀.₂₅Ge₀.₇₅ from interface 1, relaxed Si₀.₂₅Ge₀.₇₅(001) under SiO₂", "note": "In HSE06 and r²SCAN H214 starts on Si97 alone, and not midway in a bond.", "HSE06": -0.41, "HISS": -0.34, "r²SCAN": -0.4}], "agreement": {"margin": 0.05, "all methods": {"on_each_member's_sign": {"agree": 2, "disagree": 0}, "on_each_pair's_order": {"agree": 1, "disagree": 0}}, "HISS against HSE06": {"on_each_member's_sign": {"agree": 2, "disagree": 0}, "on_each_pair's_order": {"agree": 1, "disagree": 0}, "mean_difference": 0.09, "mean_absolute_difference_as_percent_of_the_mean_size": 15.5, "mean_absolute_difference_in_changes_between_members_as_percent_of_their_mean_size": 3.4}, "r²SCAN against HSE06": {"on_each_member's_sign": {"agree": 2, "disagree": 0}, "on_each_pair's_order": {"agree": 1, "disagree": 0}, "mean_difference": 0.0, "mean_absolute_difference_as_percent_of_the_mean_size": 1.7, "mean_absolute_difference_in_changes_between_members_as_percent_of_their_mean_size": 1.7}}}]}